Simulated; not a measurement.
{"formula": "Ni3RhSe6", "space_group": "R3", "property": "orbital make-up of the electronic states", "method": {"name": "r²SCAN, with Löwdin's projections of the states", "program": "our DFT code", "known_error": "In our tests on 61 crystals, our DFT code and VASP agreed within 0.05 eV on a centre and 1 point on a share nine times in ten, but another choice of orbitals often changes a share by 10 to 60% of itself, and typically moves a centre by 0.1 eV, or by 0.3 for an early metal's d and 0.7 for a metal's p."}, "notes": ["Our DFT code projects the states on free atoms' orbitals, made orthogonal by Löwdin's method, and our own script averages over energy, so counts and shares are approximate.", "A shell's centre is the mean energy of the middle 80% of its filled states, over all its element's atoms, and its marks are the means around their 10% and 90% points. Its count includes its share of the bonds, so a formally empty shell has one too.", "Energies are from the Fermi level, and states are counted down to −12 eV, or −17 for Se 4p. A shell may have gaps between its marks, so its centre is a mean and needn't be a level. Weight in a distant band can pull a mark far out, and the centre too.", "Densities of states are of both spins, and are converged to about 5%, except beside narrow peaks and in dips. Those at the Fermi level are averaged over about 0.1 eV, so beside a steep edge they take in its tail.", "The rest of the states lies in shells that aren't named, such as most elements' outer s, or in no orbital, as between the atoms. Most metals' empty p shells aren't projected on, so their neighbours' counts and shares take in part of that weight.", "These states are calculated without spin–orbit coupling, which would split Se 4p.", "The remaining notes are on the crystal's structure and ground state.", "Without a U, r²SCAN can turn an insulating sulfide or selenide with moments into a metal, as r²SCAN did GaV₄S₈ in our tests, though most such metals had no gap in HSE06 either.", "r²SCAN can give a metal moments that are too large, or that the real one lacks, and can choose the wrong order."], "values": {"filled_shells": {"Ni 3d": {"electrons_per_atom": 8.6, "centre_eV": -2.47, "lower_mark_eV": -4.4, "upper_mark_eV": -1.2}, "Rh 4d": {"electrons_per_atom": 8.0, "centre_eV": -2.86, "lower_mark_eV": -5.3, "upper_mark_eV": -1.0}, "Se 4p": {"electrons_per_atom": 4.4, "centre_eV": -3.75, "lower_mark_eV": -6.2, "upper_mark_eV": -0.9}}, "states_at_the_fermi_level_per_eV_per_atom": 0.33, "mean_states_per_eV_per_atom_in_ranges_from_the_fermi_level": {"−1.5 to 0 eV": 0.7, "−0.3 to 0 eV": 0.59, "0 to 0.3 eV": 0.38, "0 to 1.5 eV": 0.49}, "shares_at_the_fermi_level_percent": {"Se 4p": 51, "Ni 3d": 35, "Rh 4d": 9, "the rest": 6}, "states_at_the_fermi_level_per_eV_per_atom_of_its_element": {"Ni 3d": 0.38, "Rh 4d": 0.28, "Se 4p": 0.28}}, "structure": {"cell": {"a": 6.196, "c": 16.139}, "sites": [["Ni", "3a", 0, 0, 0], ["Ni", "3a", 0, 0, 0.1962], ["Ni", "3a", 0, 0, 0.5009], ["Rh", "3a", 0, 0, 0.697], ["Se", "9b", 0.0052, 0.6957, 0.5962], ["Se", "9b", 0.0091, 0.3088, 0.0984]], "relaxed_in": "r²SCAN", "starting_structure": "a calculated one from the Alexandria database"}, "ground_state": {"method": "r²SCAN", "program": "our DFT code", "energy_above_hull_meV_per_atom": 62, "magnetic_order": "antiferromagnetic"}, "notes_on_the_results": {"notes": ["Within 1.5 eV of the Fermi level the density of states, per eV and atom and averaged over about 0.1 eV, is highest (1.12) at the lower end of that range. Within 1.5 eV of the Fermi level it is lowest (0.31) at +0.05 eV."]}, "run_times": {"this_property": ["Our DFT code, r²SCAN single point with density of states (20 atoms, 7×7×7 k-mesh, 13×13×13 k-mesh for the density of states, spin-polarised): 5.1 min on 16 vCPUs (AMD EPYC)."]}}